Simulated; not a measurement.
{"formula": "BaIr3Ge2", "space_group": "P6/mmm", "property": "orbital make-up of the electronic states", "method": {"name": "r²SCAN, with Löwdin's projections of the states", "program": "our DFT code", "known_error": "In our tests on 61 crystals, our DFT code and VASP agreed within 0.05 eV on a centre and 1 point on a share nine times in ten, but another choice of orbitals often changes a share by 10 to 60% of itself, and typically moves a centre by 0.1 eV, or by 0.3 for an early metal's d and 0.7 for a metal's p."}, "notes": ["Our DFT code projects the states on free atoms' orbitals, made orthogonal by Löwdin's method, and our own script averages over energy, so counts and shares are approximate.", "A shell's centre is the mean energy of the middle 80% of its filled states, over all its element's atoms, and its marks are the means around their 10% and 90% points. Its count includes its share of the bonds, so a formally empty shell has one too.", "Energies are from the Fermi level, and states are counted down to −12 eV, or −17 for Ba 5p, Ge 4s and Ge 4p. A shell may have gaps between its marks, so its centre is a mean and needn't be a level. Weight in a distant band can pull a mark far out, and the centre too.", "Densities of states are of both spins, and are converged to about 5%, except beside narrow peaks and in dips. Those at the Fermi level are averaged over about 0.1 eV, so beside a steep edge they take in its tail.", "The rest of the states lies in shells that aren't named, such as most elements' outer s, or in no orbital, as between the atoms. Most metals' empty p shells aren't projected on, so their neighbours' counts and shares take in part of that weight.", "The empty d shell of Ba is projected on for the shares, and not for the counts.", "The d shell of Ba is wide enough to take in part of the neighbours' states, so its weight at the Fermi level can be too high.", "These states are calculated without spin–orbit coupling, which would split Ba 5p and Ir 5d."], "values": {"filled_shells": {"Ba 5p": {"electrons_per_atom": 6.0, "centre_eV": -12.91, "lower_mark_eV": -13.4, "upper_mark_eV": -10.6}, "Ir 5d": {"electrons_per_atom": 8.2, "centre_eV": -2.68, "lower_mark_eV": -5.3, "upper_mark_eV": -1.0}, "Ge 4s": {"electrons_per_atom": 1.4, "centre_eV": -9.78, "lower_mark_eV": -11.8, "upper_mark_eV": -5.0}, "Ge 4p": {"electrons_per_atom": 2.9, "centre_eV": -4.37, "lower_mark_eV": -7.6, "upper_mark_eV": -1.2}}, "states_at_the_fermi_level_per_eV_per_atom": 0.3, "mean_states_per_eV_per_atom_in_ranges_from_the_fermi_level": {"−1.5 to 0 eV": 0.81, "−0.3 to 0 eV": 0.23, "0 to 0.3 eV": 0.4, "0 to 1.5 eV": 0.34}, "shares_at_the_fermi_level_percent": {"Ir 5d": 55, "Ge 4p": 23, "Ba 5d": 8, "Ge 4s": 3, "the rest": 11}, "states_at_the_fermi_level_per_eV_per_atom_of_its_element": {"Ba 5d": 0.15, "Ir 5d": 0.33, "Ge 4s": 0.029, "Ge 4p": 0.21}}, "structure": {"cell": {"a": 5.829, "c": 3.75}, "sites": [["Ba", "1a", 0, 0, 0], ["Ir", "3g", 0.5, 0, 0.5], ["Ge", "2c", "1/3", "2/3", 0]], "relaxed_in": "r²SCAN", "starting_structure": "a calculated one from the Alexandria database"}, "ground_state": {"method": "r²SCAN", "program": "our DFT code", "energy_above_hull_meV_per_atom": 90, "magnetic_order": "none"}, "notes_on_the_results": {"notes": ["Within 1.5 eV of the Fermi level the density of states, per eV and atom and averaged over about 0.1 eV, is highest (1.56) at the lower end of that range. Within 1.5 eV of the Fermi level it is lowest (0.21) at +0.60 eV."]}, "run_times": {"this_property": ["Our DFT code, r²SCAN single point with density of states, 2 runs (6 atoms, 490 k-points, 3,042-point k-mesh for the density of states): 29 to 30 s each on 4 vCPUs (AMD EPYC).", "Of these, the runs added for the analysis of the shells (methods run: r²SCAN) used 2.0 vCPU-minutes.", "Of these, the runs added for the analysis of the Fermi level (methods run: r²SCAN) used 1.9 vCPU-minutes.", "A calculation may also rest on runs that weren't added for it."]}}